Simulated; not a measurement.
{"formula": "KFeNbSe3", "space_group": "P2_1/m", "property": "magnetic ground state among collinear orders", "method": {"name": "r²SCAN", "program": "dft", "known_error": "On insulators without a U in our tests, it told rightly whether a magnet has a net moment or is an antiferromagnet in 124 of 135, missed measured ordered moments by 0.4 μB on average, and gave an order to 9 of 22 that really have none. Its competing phases and elements may have used any of our builds. Put on one zero, their energies agreed within 0.13 meV per atom in nine of ten, but about one magnetic run in fifty ended in another state."}, "notes": ["The moments are spins alone, and a site's is that within a sphere whose radius is about 0.4 of its atom's shortest bond.", "A label such as Se3 counts that element's sites, in the structure's order.", "r²SCAN's large moments can open a gap in a chalcogenide or pnictide of Fe, Co or Ni that is really a metal, as FeSe is, though a real gap may also be over twice as wide.", "r²SCAN puts the magnetic metals Cr, Fe and Co too low in energy beside many of their compounds, so this crystal's energy above the hull may be too high."], "caution": "Some of these results are doubtful; see the notes after them.", "values": {"magnetic_order": "antiferromagnetic", "kind_of_order_is_decided_in_this_method": false, "net_moment_μB_per_formula_unit": 0.0, "site_moments_μB": {"Fe": [2.9, -2.9], "Nb": [0.68, -0.68], "Se3": [0.06, -0.06]}, "list_of_orders": [{"order": "the ground state's order (spins opposed in none of the Fe–Fe pairs at 2.67 Å, none at 8.21 Å and all at 8.45 Å)", "energy_meV_per_magnetic_atom": -0.2}, {"order": "parallel spins on Fe with Nb opposed", "energy_meV_per_magnetic_atom": 0}, {"order": "spins opposed in none of the Fe–Fe pairs at 2.67 Å, all at 8.21 Å and all at 8.45 Å", "energy_meV_per_magnetic_atom": 1.3}, {"order": "spins opposed in none of the Fe–Fe pairs at 2.67 Å, all at 8.21 Å and none at 8.45 Å", "energy_meV_per_magnetic_atom": 1.5}, {"order": "spins opposed in all of the Fe–Fe pairs at 2.67 Å, all at 8.21 Å and none at 8.45 Å", "energy_meV_per_magnetic_atom": 110}]}, "structure": {"cell": {"a": 8.623, "b": 3.703, "c": 9.774, "beta": 115.35}, "sites": [["K", "2e", 0.2495, 0.25, 0.2605], ["Fe", "2e", 0.0839, 0.25, 0.6037], ["Nb", "2e", 0.7047, 0.25, 0.1786], ["Se", "2e", 0.1007, 0.25, 0.8562], ["Se", "2e", 0.5375, 0.25, 0.8689], ["Se", "2e", 0.7636, 0.25, 0.4613]], "relaxed_in": "r²SCAN", "starting_structure": "a calculated one from the Alexandria database"}, "ground_state": {"method": "r²SCAN", "program": "dft", "energy_above_hull_meV_per_atom": 28}, "notes_on_the_results": {"notes": ["By their coarse meshes of k-points, the list's energies can be several meV off.", "The magnetic order is undecided, since the lowest states are too close to rank with confidence. One of them has a net moment of 2.0 μB per formula unit, and the values are for another. Spins are parallel out to 2.67 Å, and opposed in all of the Fe–Nb pairs at 2.82 Å and in none of the Fe–Fe pairs at 3.70 Å.", "This is the lowest state found from 16 collinear starts. The list's distances and energies, per Fe or Nb atom, are from rougher runs with fewer k-points, on the structure relaxed from parallel spins. With the full k-points, and relaxed only where that promised a gain, this state lies 0.2 meV per Fe or Nb atom below the state whose large Fe spins are parallel. Relaxing this order promised next to no gain, so its structure is the one to which the parallel start relaxed. The gap depends on the order: in r²SCAN and on the same k-points, another state, with a net moment of 2.0 μB per formula unit, has a gap that is 0.16 eV narrower. The list leaves out further states, from +61 up."]}}